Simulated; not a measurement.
{"subject": "Segregation of Ag in place of Al to the Σ3 (112)[1-10] symmetric tilt boundary of NiAl (CsCl type)", "series": ["Guests in place of Al at the Σ3 (112)[1-10] symmetric tilt boundary of NiAl (CsCl type), in which the guest changes", "Ag in place of Al at the grain boundaries of NiAl (CsCl type), in which the boundary changes"], "method": "Plane-wave PAW r²SCAN, at a cutoff of 480 eV, with no spin–orbit coupling, zero-point energy or entropy. The periodic cell has 176 sites and one guest for every 0.80 nm² of the boundary, 9.5 Å from its images. Its size is fixed, and its second boundary, whose atoms are held, is 13.0 Å away. The learned potential PET-MAD proposed forms at the boundary from 33 starts. r²SCAN relaxed 4 of those forms, mostly the likeliest to be lowest. The perfect crystal, in a cell of 128 sites, was searched likewise. Throughout, the perfect crystal included, the guest replaces one Al atom. It may prefer another sort of site, which isn't compared here. A guest beside a vacancy wasn't tried, and a large one may lie lower there. Relaxations ran to 0.015 eV/Å, looser than the program's default, on 5 k-points with a Gaussian smearing of 0.25 eV. Each energy is a single point on 29 k-points, at a smearing of 0.15 eV, with a search for lower electronic states, extrapolated to no smearing. In those the program solves a few k-points and interpolates to the rest, which isn't its default, and the search's trials take a coarser mesh. The other cells' meshes are about as dense. The other methods are such single points on r²SCAN's lowest structures, scaled to their own volume of NiAl: PBEsol (360 eV, lengths × 0.9993) and RPBE (360 eV, lengths × 1.0186). Neighbours are an element's atoms up to 1.25 times as far as its nearest. A Bader charge is left out where the program warned that the basins are ill-defined. A segregation energy is a form's energy less that of the guest's lowest form in the perfect crystal, so a negative one means that the boundary binds it. Whether the guest would dissolve or precipitate isn't tested.", "known_errors": "In our tests on 6 cases in conducting compounds, twice the area moved the lowest segregation energy by 0.03 eV on average (3% of the mean size, and at most 0.05 eV), and the change in the work of separation by 0.02 eV on average (2% of the mean size, and at most 0.03 eV). Harder searches on other potentials found a form over 0.05 eV lower, in the bulk or at the boundary, in 1 of 20 random cases, and on the faces in 1 of 20. The wider cells were of NiAl, RuAl and TiN, the searches were in those, ZrN and TaN, and neither had a silicide or an antisite.", "lab_check": "Too few measurements could be compared to pass or fail our segregation energies in conducting compounds. Against the only one, a loosely measured free energy in NiAl, r²SCAN bound the guest too strongly, by 438% of the measured size.", "clean_boundary": {"method": "r²SCAN", "crystal": "CsCl type", "sigma": 3, "disorientation_deg": 60.0, "energy_J_m2": 0.427, "excess_volume_A": 0.12, "work_of_separation_J_m2": 3.9, "roomiest_hole_radius_A": 1.81, "roomiest_hole_radius_in_the_bulk_A": 1.6, "repeat_in_coincidence_cells": 1, "found_by": "A search of 1,011 trials on interatomic potentials, ranked by the learned PET-MAD, varied the grains' slide, the boundary's number of atoms and its repeat, at the crystal's composition. r²SCAN relaxed the lowest candidates, and this is the lowest of those that ended soundly, or the simplest that ties with it."}, "in_the_perfect_crystal": [{"form": "in place of Al", "r²SCAN": {"site_without_the_guest": {"neighbours": "8 Ni at a mean 2.48 Å and 6 Al at a mean 2.86 Å", "Voronoi_volume_A3": 11.7}, "guest_to_neighbours_A": {"Ni": [2.6, 2.6, 2.6, 2.6, 2.6, 2.6, 2.6, 2.6], "Al": [2.83, 2.83, 2.84, 2.84, 2.84, 2.84]}, "guest_Voronoi_volume_A3": 12.9, "largest_move_of_the_host_A": 0.12, "guest_Bader_charge_e": -0.45}}], "at_the_boundary": [{"form": "in place of Al, 1.3 Å from the plane", "such_places_per_nm2": 9.96, "r²SCAN": {"site_without_the_guest": {"neighbours": "7 Ni at a mean 2.48 Å and 6 Al at a mean 2.82 Å", "Voronoi_volume_A3": 12.1}, "guest_to_neighbours_A": {"Al": [2.5, 2.81, 2.84, 2.84, 2.84, 2.84], "Ni": [2.57, 2.58, 2.58, 2.62, 2.62, 2.67, 2.68]}, "guest_Voronoi_volume_A3": 13.2, "largest_move_of_the_host_A": 0.17, "guest_Bader_charge_e": -0.63, "segregation_energy_eV": -0.4}}, {"form": "in place of Al, on the plane (the roomiest site)", "such_places_per_nm2": 4.98, "r²SCAN": {"site_without_the_guest": {"neighbours": "8 Ni at a mean 2.51 Å and 6 Al at a mean 2.91 Å", "Voronoi_volume_A3": 12.3}, "guest_to_neighbours_A": {"Ni": [2.57, 2.6, 2.64, 2.64, 2.65, 2.65, 2.65, 2.65], "Al": [2.85, 2.85, 2.85, 2.85, 2.89, 2.89]}, "guest_Voronoi_volume_A3": 13.4, "largest_move_of_the_host_A": 0.17, "segregation_energy_eV": -0.14}}, {"form": "in place of Al, 3.6 Å from the plane", "such_places_per_nm2": 9.96, "r²SCAN": {"site_without_the_guest": {"neighbours": "8 Ni at a mean 2.48 Å and 6 Al at a mean 2.86 Å", "Voronoi_volume_A3": 11.7}, "guest_to_neighbours_A": {"Ni": [2.58, 2.6, 2.6, 2.6, 2.6, 2.61, 2.61, 2.61], "Al": [2.74, 2.83, 2.83, 2.83, 2.83, 2.84]}, "guest_Voronoi_volume_A3": 12.8, "largest_move_of_the_host_A": 0.17, "guest_Bader_charge_e": -0.47, "segregation_energy_eV": 0.0}}, {"form": "in place of Al, 2.4 Å from the plane (the tightest site)", "such_places_per_nm2": 9.96, "r²SCAN": {"site_without_the_guest": {"neighbours": "8 Ni at a mean 2.48 Å and 6 Al at a mean 2.86 Å", "Voronoi_volume_A3": 11.7}, "guest_to_neighbours_A": {"Ni": [2.58, 2.58, 2.59, 2.59, 2.62, 2.62, 2.62, 2.63], "Al": [2.77, 2.77, 2.83, 2.85, 2.85, 2.88]}, "guest_Voronoi_volume_A3": 12.9, "largest_move_of_the_host_A": 0.14, "guest_Bader_charge_e": -0.46, "segregation_energy_eV": 0.01}}], "lowest_form": {"segregation_energy_eV": {"r²SCAN": -0.4, "PBEsol": -0.38, "RPBE": -0.35}, "agreement": "The methods agree on the sign. In r²SCAN, PBEsol and RPBE the boundary binds the guest. They span 0.05 eV, or 13% of the largest."}, "cohesion": {"method": "The cell is parted at a weak cut, though not the weakest, by 13 Å of vacuum, with a dipole correction, and relaxed. The change in the work of separation is the guest's energy on the faces less that in its lowest form at the boundary (Rice and Wang's measure), so a positive one strengthens it and a negative one embrittles it. This is ideal brittle parting, with no plasticity, and it matters only as far as the guest gathers there. r²SCAN relaxed 3 of the potential's forms on the faces.", "lab_check": "Too few measurements could be compared to pass or fail our changes to cohesion in conducting compounds. r²SCAN had the right sign for 0 of 2 guests that mechanical tests find to strengthen NiAl's boundaries, or for 2 of 2 with the guest left where the cut finds it. No other compound was checked.", "with_the_guest_in_its_lowest_form_on_or_just_under_either_face": {"form": "in place of Al, 0.2 Å beyond the outermost plane of a face that ends in Al and Ni", "r²SCAN": {"site_without_the_guest": {"neighbours": "5 Ni at a mean 2.47 Å and 3 Al at a mean 2.81 Å"}, "guest_to_neighbours_A": {"Ni": [2.59, 2.63, 2.64, 2.64, 2.64], "Al": [2.82, 2.82, 3.06]}, "largest_move_of_the_host_A": 0.14, "guest_Bader_charge_e": -0.18, "change_in_work_function_eV": -0.07, "segregation_energy_eV": -0.91}, "change_in_work_of_separation_eV_per_guest": {"r²SCAN": -0.51, "PBEsol": -0.33, "RPBE": -0.59}, "at_this_coverage": {"r²SCAN": {"J_m2": -0.1, "percent_of_the_clean_work": -2.6}}, "agreement": "The methods agree on the sign. In r²SCAN, PBEsol and RPBE it lowers the work of this parting, which may not be the easiest. They span 0.26 eV, or 44% of the largest."}, "with_the_guest_left_where_that_cut_finds_it": "the same form"}, "structure": {"about": "The lowest form at the boundary, relaxed in r²SCAN, in Å, from the guest outwards. The boundary is normal to z.", "cell": [[8.1, 4.96, 0.0], [-8.1, 4.96, 0.0], [0.0, 0.0, 25.951]], "atoms": "Ag 0.00 0.00 0.00; Al 0.00 -0.11 2.50; Ni 0.00 -2.57 -0.05; Ni -2.12 0.84 -1.21; Ni 2.12 0.84 -1.21; Ni 0.00 -0.91 -2.46; Ni 0.00 2.62 -0.02; Ni 2.15 -0.93 1.28; Ni -2.16 -0.93 1.28; Al 0.00 1.60 -2.31; Al 2.04 1.58 1.19; Al -2.04 1.58 1.19; Al -2.00 -1.66 -1.15; Al 2.00 -1.66 -1.16; Ni 0.00 2.40 2.46; Ni 0.00 -2.54 2.48; Al 2.03 3.29 -1.17; Al -2.03 3.29 -1.17; Al -4.07 -0.02 -0.08; Al 4.07 -0.02 -0.09; Al -2.03 -0.04 -3.53; Al 2.03 -0.04 -3.53; Al 0.00 -3.34 -2.36; Al -2.02 -3.37 1.22; Al 2.02 -3.37 1.22; Ni 2.03 0.76 3.55; Ni -2.03 0.76 3.55; Al 2.03 -1.73 3.62; Al -2.03 -1.73 3.62; Ni 0.00 4.07 -2.37; Ni -2.02 2.43 -3.51; Ni 2.03 2.43 -3.51; Ni 0.00 0.77 -4.67; Ni -4.04 -2.47 -0.05; Ni 4.04 -2.47 -0.05; Ni -4.05 -0.86 -2.37; Ni 4.05 -0.86 -2.37; Ni -2.02 -2.52 -3.53; Ni 2.02 -2.52 -3.53; Al 4.07 -0.07 2.53; Al -4.07 -0.07 2.53; Ni 0.00 -0.92 4.80; Al 0.00 -4.96 -0.10; Al -4.07 1.64 -2.36; Al 4.07 1.64 -2.36; Al 0.00 1.57 4.77; Al 0.00 -1.71 -4.72; Al -2.02 3.23 3.60; Al 2.02 3.23 3.60; Ni 4.05 2.44 2.48; Ni -4.05 2.44 2.48; Al 0.00 4.86 2.51; Al 0.00 3.25 -4.69; Al 0.00 -3.38 4.78; Ni -6.07 0.82 -1.15; Ni 6.07 0.82 -1.15; Ni -4.06 0.78 -4.68; Ni 4.06 0.78 -4.68; Ni 6.07 -0.90 1.22; Ni -6.08 -0.90 1.22; Ni 0.00 4.04 4.80; Al -2.03 -0.08 5.94; Al 2.03 -0.08 5.94; Ni 0.00 -4.20 -4.68; Ni -2.03 -0.86 -5.89; Ni 2.03 -0.86 -5.89; Ni 4.06 -0.92 4.81; Ni -4.06 -0.92 4.81; Al -2.03 1.62 -5.85; Al 2.03 1.62 -5.85; Al -4.05 -1.70 -4.70; Al 4.05 -1.70 -4.70; Al 4.05 1.58 4.78; Al -4.05 1.58 4.78; Ni -2.02 2.39 5.94; Ni 2.02 2.39 5.94; Ni -2.03 -2.57 5.95; Ni 2.03 -2.57 5.95; Al -6.08 -0.04 -3.52; Al 6.08 -0.04 -3.52; Al 0.00 -0.04 -7.04; Al -2.02 -3.34 -5.86; Al 2.02 -3.34 -5.86; Ni 6.09 0.76 3.57; Ni -6.09 0.76 3.58; Ni 0.00 0.74 7.09; Al 0.00 -1.73 7.13; Ni 0.00 2.43 -7.02; Ni 0.00 -2.52 -7.04; Al 0.00 3.23 7.13; Al -4.05 -0.04 -7.04; Al 4.05 -0.04 -7.04; Ni -4.05 0.74 7.10; Ni 4.05 0.74 7.10; Ni 0.00 -4.22 7.11; Al -4.05 -1.73 7.13; Al 4.05 -1.73 7.13; Ni -2.02 0.79 -8.18; Ni 2.03 0.79 -8.18; Ni -4.05 2.44 -7.03; Ni 4.05 2.44 -7.03; Ni -6.08 -0.86 -5.87; Ni 6.08 -0.86 -5.88; Al -6.08 -0.08 5.95; Al 6.08 -0.08 5.95; Al 0.00 4.91 -7.04; Ni 2.03 -0.88 8.31; Ni -2.03 -0.88 8.31; Al -2.03 -1.70 -8.20; Al 2.03 -1.70 -8.20; Al -2.02 1.59 8.28; Al 2.02 1.59 8.28; Al -2.02 3.25 -8.20; Al 2.02 3.25 -8.20; Al 2.03 -3.37 8.28; Al -2.03 -3.37 8.28; Ni 0.00 -0.89 -9.41; Al 0.00 -0.06 9.46; Al 0.00 1.60 -9.38; Ni 0.00 2.42 9.46; Ni 0.00 -2.54 9.46; Al 0.00 -3.36 -9.38; Ni -6.08 0.79 -8.18; Ni 6.08 0.79 -8.18; Ni 0.00 4.07 -9.41; Ni -4.05 -0.89 -9.41; Ni 4.05 -0.89 -9.41; Al -4.05 -0.06 9.47; Al 4.05 -0.06 9.47; Ni 6.08 -0.88 8.31; Ni -6.08 -0.88 8.31; Al -4.05 1.60 -9.38; Al 4.05 1.60 -9.38; Ni -4.05 2.42 9.46; Ni 4.05 2.42 9.46; Al -2.02 -0.06 -10.45; Al 2.03 -0.06 -10.45; Al 0.00 4.90 9.47; Ni -2.02 0.78 10.61; Ni 2.03 0.78 10.61; Al 2.03 -1.72 10.63; Al -2.03 -1.72 10.63; Ni -2.02 2.39 -10.50; Ni 2.03 2.39 -10.50; Ni -2.02 -2.57 -10.50; Ni 2.03 -2.57 -10.50; Al -2.02 3.24 10.63; Al 2.02 3.24 10.63; Ni 0.00 0.78 -11.76; Ni 0.00 -0.90 11.84; Al 0.00 -1.70 -11.76; Al 0.00 1.59 11.81; Al -6.07 -0.06 -10.45; Al 6.08 -0.06 -10.45; Al 0.00 3.26 -11.76; Ni -6.07 0.78 10.61; Ni 6.07 0.78 10.61; Al 0.00 -3.37 11.81; Ni -4.05 0.78 -11.76; Ni 4.05 0.78 -11.76; Ni 0.00 -4.18 -11.76; Ni 0.00 4.06 11.84; Ni -4.05 -0.90 11.84; Ni 4.05 -0.90 11.84; Al -4.05 -1.71 -11.76; Al 4.05 -1.70 -11.76; Al -4.05 1.59 11.81; Al 4.05 1.59 11.81; Al -2.02 -0.06 12.88; Al 2.03 -0.06 12.88; Ni -2.02 2.39 12.93; Ni 2.03 2.39 12.93; Ni -2.02 -2.57 12.93; Ni 2.03 -2.57 12.93; Al -6.07 -0.06 12.88; Al 6.08 -0.06 12.88"}, "run_times": ["relaxations with the learned potential PET-MAD, which propose the guest's sites, 3 runs (128 to 176 atoms): 68 to 196 s each on 16 vCPUs (AMD EPYC).", "r²SCAN relaxation, 9 runs (128 to 176 atoms): 86 to 403 s each on 8 vCPUs (AMD EPYC, Intel Xeon).", "r²SCAN single point, with a search for lower electronic states, in the DFT code, 8 runs (128 to 176 atoms): 30 to 71 s each on one H200.", "r²SCAN single point, with a search for lower electronic states, in the DFT code (128 atoms): 35 s on one H100.", "PBEsol stresses of the perfect crystal, for its lattice, in the DFT code (2 atoms): 5 s on 16 vCPUs (AMD EPYC).", "PBEsol single point, with a search for lower electronic states, in the DFT code, 3 runs (128 to 176 atoms): 22 to 27 s each on one H200.", "PBEsol single point, with a search for lower electronic states, in the DFT code, 3 runs (128 to 176 atoms): 56 to 456 s each on 16 vCPUs (AMD EPYC).", "RPBE stresses of the perfect crystal, for its lattice, in the DFT code (2 atoms): 7 s on 16 vCPUs (AMD EPYC).", "RPBE single point, with a search for lower electronic states, in the DFT code (128 atoms): 18 s on one H100.", "RPBE single point, with a search for lower electronic states, in the DFT code, 3 runs (128 to 176 atoms): 88 to 394 s each on 16 vCPUs (AMD EPYC).", "RPBE single point, with a search for lower electronic states, in the DFT code, 2 runs (176 atoms): 31 to 34 s each on one H200.", "r²SCAN relaxation, 4 runs (176 atoms): 13 to 18 s each on one H200.", "r²SCAN single point, with a search for lower electronic states, in the DFT code, in which at least one calculation stopped for want of memory (176 atoms): 1,266 s on 16 vCPUs (Intel Xeon)."]}